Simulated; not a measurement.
{"formula": "BaAg2AlF8", "space_group": "P-1", "property": "Bader charges", "method": {"name": "r²SCAN, with Bader's analysis of the density", "program": "our DFT code", "known_error": "In our tests on over 100 crystals, our DFT code's and VASP's mean charges of an element differed by 0.01 e in the median, and by about 0.3 e at most, in perchlorates, where our DFT code's match a calculation with all the electrons."}, "notes": ["Sites are numbered by element in the order of the structure's list, and are given only where an element's atoms differ by 0.05 e or more.", "A Bader charge is not an oxidation state: in a salt it's usually smaller, and in an alloy it also counts how the atoms share the space.", "Our own script averages the atoms' charges, and gives any maximum of the density on a bond between two like atoms of a non-metal or metalloid to those atoms.", "The remaining notes are on the crystal's structure and ground state.", "r²SCAN can choose the wrong magnetic order, or give one to a crystal that really has none."], "caution": "The crystal's structure or ground state is in some doubt; see the notes after the results.", "structure": {"cell": {"a": 5.182, "b": 4.951, "c": 6.883, "alpha": 67.01, "beta": 85.43, "gamma": 82.66}, "sites": [["Ag", "2i", 0.4694, 0.4075, 0.2859], ["Ba", "1a", 0, 0, 0], ["Al", "1b", 0, 0, 0.5], ["F", "2i", 0.0137, 0.6785, 0.7491], ["F", "2i", 0.2252, 0.7964, 0.3793], ["F", "2i", 0.2648, 0.1222, 0.5876], ["F", "2i", 0.4591, 0.2509, 1.0147]], "relaxed_in": "r²SCAN", "starting_structure": "a calculated one from the Alexandria database"}, "values": {"mean_charges_e": {"Ag": 1.05, "Ba": 1.76, "Al": 2.63, "F": -0.81}, "charges_of_unlike_sites_e": {"F1": -0.87, "F2": -0.85, "F3": -0.83, "F4": -0.69}, "mean_basin_volumes_Å3": {"Ag": 16.1, "Ba": 23.3, "Al": 3.0, "F": 12.8}}, "ground_state": {"method": "r²SCAN", "program": "our DFT code", "energy_above_hull_meV_per_atom": 70, "magnetic_order": "ferromagnetic", "kind_of_order_is_decided_in_this_method": false}, "notes_on_the_results": {"notes": ["The remaining notes are on the crystal's structure and ground state.", "The crystal's relaxation moved far from the starting structure.", "The magnetic order is undecided, since the lowest states are too close to rank with confidence.", "In r²SCAN, a gap as narrow as this crystal's is often half the real one, or less."]}, "run_times": {"this_property": ["Our DFT code, r²SCAN single point with Bader charges (12 atoms, 360 k-points, spin-polarised): 41 s on 16 vCPUs (AMD EPYC)."]}}